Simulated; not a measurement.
{"formula": "Mn8O10Cl3", "space_group": "P1", "property": "magnetic ground state among collinear orders", "method": {"name": "r²SCAN+U (U = 1.7 eV on Mn)", "program": "dft", "known_error": "On oxides and halides with a U in our tests, it told rightly whether a magnet has a net moment or is an antiferromagnet in 158 of 184, missed measured ordered moments by 0.3 μB on average, and gave an order to 10 of 11 that really have none. Its competing phases and elements may have used any of our builds. Put on one zero, their energies agreed within 0.13 meV per atom in nine of ten, but about one magnetic run in fifty ended in another state."}, "notes": ["The moments are spins alone, and a site's is that within a sphere whose radius is about 0.4 of its atom's shortest bond.", "A label such as Mn3 counts that element's sites, in the structure's order.", "In our tests on oxides of divalent Mn or Ni, the gap in r²SCAN with a U was mostly too narrow, by up to 1.8 eV.", "With a U, an order of the d orbitals can distort a crystal far more than it really does."], "caution": "Some of these results are doubtful; see the notes after them.", "values": {"magnetic_order": "antiferromagnetic", "kind_of_order_is_decided_in_this_method": true, "net_moment_μB_per_formula_unit": 0.0, "site_moments_μB": {"Mn3": [4.37, -4.37], "Mn10": [4.53, -4.53], "Mn14": [3.36, -3.36], "Mn6": [3.37, -3.37], "Mn15": [3.17, -3.17], "Mn16": [3.24, -3.24], "Mn13": [3.2, -3.2], "Mn9": [3.22, -3.22], "Mn4": [3.16, -3.16], "Mn5": [3.23, -3.23], "Mn1": [3.27, -3.27], "Mn2": [3.2, -3.2], "Mn7": [3.21, -3.21], "Mn11": [3.21, -3.21], "Mn8": [3.24, -3.24], "Mn12": [3.26, -3.26], "Cl2": [0.04, -0.04], "Cl4": [0.07, -0.07], "Cl1": [0.09, -0.09], "Cl5": [0.13, -0.13]}, "list_of_orders": [{"order": "the ground state's order (spins opposed in all of the Mn–Mn pairs at 2.77 Å, 1/4 at 3.22 Å, 1/4 at 3.28 Å, half at 3.32 Å, half at 3.51 Å, half at 3.56 Å, half at 3.64 Å and half at 4.61 Å)", "energy_meV_per_magnetic_atom": -21}, {"order": "spins opposed in all of the Mn–Mn pairs at 2.77 Å, 1/4 at 3.22 Å, half at 3.28 Å, 1/4 at 3.32 Å, half at 3.51 Å, half at 3.56 Å, half at 3.64 Å and none at 4.61 Å", "energy_meV_per_magnetic_atom": -19.5}, {"order": "spins opposed in all of the Mn–Mn pairs at 2.77 Å, 1/4 at 3.22 Å, half at 3.28 Å, 1/4 at 3.32 Å, half at 3.51 Å, half at 3.56 Å, half at 3.64 Å and half at 4.61 Å", "energy_meV_per_magnetic_atom": -19.3}, {"order": "spins opposed in all of the Mn–Mn pairs at 2.77 Å, half at 3.22 Å, 3/10 at 3.28 Å, half at 3.32 Å, half at 3.51 Å, half at 3.56 Å, half at 3.64 Å and all at 4.61 Å", "energy_meV_per_magnetic_atom": -19.3}, {"order": "parallel spins", "energy_meV_per_magnetic_atom": 0}]}, "structure": {"cell": {"a": 9.276, "b": 9.276, "c": 9.281, "alpha": 119.69, "beta": 90.46, "gamma": 119.71}, "sites": [["Mn", "1a", 0, 0, 0], ["Mn", "1a", 0.0002, 0.2967, 0.2957], ["Mn", "1a", 0.0004, 0.6486, 0.647], ["Mn", "1a", 0.0042, 0.9997, 0.6421], ["Mn", "1a", 0.0067, 0.2964, 0.6405], ["Mn", "1a", 0.2505, 0.1484, 0.3971], ["Mn", "1a", 0.3472, 0.0001, 0.0048], ["Mn", "1a", 0.3518, 0.0018, 0.6479], ["Mn", "1a", 0.3583, 0.6603, 0.6522], ["Mn", "1a", 0.4979, 0.647, 0.1468], ["Mn", "1a", 0.6432, 0.2971, 0.3002], ["Mn", "1a", 0.6482, 0.2955, 0.6461], ["Mn", "1a", 0.6537, 0.6593, 0.6524], ["Mn", "1a", 0.7504, 0.1483, 0.8972], ["Mn", "1a", 0.9942, 0.6388, 0.2905], ["Mn", "1a", 0.9949, 0.6356, 0.9929], ["O", "1a", 0.0877, 0.8222, 0.2337], ["O", "1a", 0.0957, 0.8438, 0.949], ["O", "1a", 0.0973, 0.1497, 0.2448], ["O", "1a", 0.1005, 0.8446, 0.5409], ["O", "1a", 0.1033, 0.1468, 0.5438], ["O", "1a", 0.1073, 0.4536, 0.5463], ["O", "1a", 0.3016, 0.8559, 0.7536], ["O", "1a", 0.3979, 0.1488, 0.2509], ["O", "1a", 0.404, 0.1496, 0.551], ["O", "1a", 0.4131, 0.4744, 0.5596], ["O", "1a", 0.588, 0.1482, 0.0598], ["O", "1a", 0.5961, 0.1485, 0.7439], ["O", "1a", 0.6035, 0.8554, 0.7506], ["O", "1a", 0.6992, 0.4534, 0.5521], ["O", "1a", 0.8948, 0.442, 0.3452], ["O", "1a", 0.8964, 0.4416, 0.0451], ["O", "1a", 0.8997, 0.4412, 0.7413], ["O", "1a", 0.9037, 0.1486, 0.0517], ["O", "1a", 0.9051, 0.8556, 0.7488], ["O", "1a", 0.9139, 0.1496, 0.7349], ["Cl", "1a", 0.3037, 0.6478, 0.9505], ["Cl", "1a", 0.3054, 0.2566, 0.9533], ["Cl", "1a", 0.3054, 0.6509, 0.3457], ["Cl", "1a", 0.6967, 0.0419, 0.3442], ["Cl", "1a", 0.6975, 0.6488, 0.9501], ["Cl", "1a", 0.6987, 0.6506, 0.3445]], "relaxed_in": "r²SCAN+U (U = 1.7 eV on Mn)", "starting_structure": "a measured one from the Crystallography Open Database"}, "ground_state": {"method": "r²SCAN+U", "program": "dft", "energy_above_hull_meV_per_atom": 0}, "notes_on_the_results": {"notes": ["By their coarse meshes of k-points, the list's energies can be several meV off.", "The crystal's structure is within 0.1 Å of space group I422.", "The crystal's relaxation began in space group I4/mmm with 42 atoms in the primitive cell, and didn't keep that symmetry.", "Spins are opposed in all of the Mn13–Mn9 pairs at 2.74 Å and in all of the Mn11–Mn7 pairs at 2.75 Å.", "This is the lowest state found from 81 collinear starts. The list's distances and energies, per Mn, are from rougher runs with fewer k-points, on the structure relaxed from parallel spins. With the two compared states relaxed and with the full k-points, this state lies 23 meV per Mn below parallel spins. The list leaves out further states, from −15.8 up.", "The electrons with a U may settle in several states, and this is the lowest that a search found in this cell. The orbitals with a U have less symmetry than the starting structure, and the atoms were free to follow."]}}